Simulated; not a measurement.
{"formula": "LaMgAg", "space_group": "P-62m", "property": "electric field gradients and quadrupole couplings", "method": {"name": "r²SCAN", "program": "dft", "known_error": "In our tests on 74 crystals, 83 quadrupole couplings of various elements lay typically 10% from the measured ones, and within 25% four times in five, though small ones can be far off."}, "notes": ["The gradients are for atoms at rest. Vzz is the tensor's principal value of largest size. A coupling is the size of eQVzz/h, for the isotope's tabulated quadrupole moment Q (Stone, IAEA, INDC(NDS)-0833, 2021). A site's number counts its element's sites in the structure's order."], "caution": "Some of these results are doubtful; see the notes after them.", "values": {"sites": {"La": {"Vzz_1e21_V_per_m2": -2.05, "asymmetry": 0.66, "Vzz_axis": "along c", "isotope": "139La", "quadrupole_coupling_size_MHz": 10.2, "highest_NQR_line_MHz": 2.09}, "Mg": {"Vzz_1e21_V_per_m2": -0.2, "asymmetry": 0.52, "isotope": "25Mg", "quadrupole_coupling_size_MHz": 0.966, "highest_NQR_line_MHz": 0.276}, "Ag1": {"Vzz_1e21_V_per_m2": null}, "Ag2": {"Vzz_1e21_V_per_m2": 9.84, "asymmetry": 0.0}}}, "structure": {"cell": {"a": 7.976, "c": 4.301}, "sites": [["La", "3f", 0.4176, 0, 0], ["Mg", "3g", 0.7644, 0, 0.5], ["Ag", "1a", 0, 0, 0], ["Ag", "2d", "1/3", "2/3", 0.5]], "relaxed_in": "r²SCAN", "starting_structure": "a calculated one from the Materials Project"}, "ground_state": {"method": "r²SCAN", "program": "dft", "energy_above_hull_meV_per_atom": 0, "magnetic_order": "none"}, "notes_on_the_results": {"notes": ["In 10²¹ V/m², Vzz comes out as +0.03 (asymmetry 0.00) at Ag1. That isn't given as a value, since it changes much with the k-points.", "At Mg and Ag2, a coarser mesh of k-points may change the gradient by up to a quarter, or by 0.04 × 10²¹ V/m² where it is small."]}, "run_times": {"this_property": ["r²SCAN single point with electric field gradients (9 atoms, 2,299 k-points): 16 s on 16 vCPUs (AMD EPYC).", "r²SCAN single point with electric field gradients (9 atoms, 960 k-points): 32 s on 4 vCPUs (AMD EPYC).", "Together these used 6.4 vCPU-minutes."]}}